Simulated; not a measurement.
{"formula": "Au4Al", "space_group": "P2_13", "property": "core-level shift in X-ray photoemission", "of": {"line": "Al 2p", "reference": "aluminium, in space group 225"}, "method": {"name": "r²SCAN without spin–orbit coupling, with a core electron lifted to the Fermi level on one atom in a supercell of 40 atoms, and the valence electrons relaxed (ΔSCF). Our own script subtracts the reference crystal's result", "program": "VASP 6.6.1", "known_error": "In our tests on 43 lines of metals it missed the measured shifts by 0.3 eV on average, and Pd's and Pt's in intermetallics were about 0.6 too high."}, "notes": ["A positive shift is a higher binding energy than the reference's. The initial-state part is from the level's depth in the ground state, and the screening part is positive where the hole is screened less well than in the reference. Satellites, vibrations and surfaces are left out.", "The level's depth is from the crystal's own cell, and the screening part from two runs of the supercell with the same settings, with the hole and without. There the hole's atom is a species of its own, and the others may have softer PAW files.", "The reference was calculated at its measured structure.", "The remaining notes are on the crystal's structure and ground state.", "The measured crystal that matches it was made under high pressure, and may be only metastable at normal pressure."], "values": {"binding_energy_from_the_fermi_level_eV": 73.35, "binding_energy_shift_eV": 0.65, "initial_state_part_eV": 0.45, "screening_part_eV": 0.21, "counted_from": "the Fermi level", "reference_counted_from": "the Fermi level"}, "structure": {"cell": {"a": 6.977}, "sites": [["Au", "4a", 0.0666, 0.0666, 0.0666], ["Au", "12b", 0.0346, 0.8628, 0.6984], ["Al", "4a", 0.6862, 0.6862, 0.6862]], "relaxed_in": "r²SCAN", "starting_structure": "a measured one from the Crystallography Open Database"}, "ground_state": {"method": "r²SCAN", "program": "our DFT code", "energy_above_hull_meV_per_atom": 0, "magnetic_order": "none"}, "run_times": {"this_property": ["VASP, r²SCAN ground state with its core levels, 2 runs: 12 s (1 atom, 23×23×23 k-mesh) and 3.0 min (20 atoms, 250 k-points) on 16 vCPUs (AMD EPYC).", "VASP, r²SCAN ΔSCF core-level binding energy from a ground state and a core-hole run, 2 runs (4×4×4 k-mesh): 77 s (27 atoms) and 7.0 min (40 atoms) on 16 vCPUs.", "Together these used 3.1 vCPU-hours.", "Its runs, timed or not, include those on its reference."]}}